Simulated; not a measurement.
{"series": "Be on Si in 4H-SiC", "what_changes": "the dopant's concentration, and with it the shape of its ordered array", "about": "These values are gathered from the members' own records, and the series may have further members that aren't given here. A pair of members is compared in the methods that have both. The methods disagree on it if two put it in opposite orders, each by more than any stated margin, and it's otherwise too close to tell if one is within that margin. Signs are counted likewise. A percentage is null where the mean size is within the margin. Agreement between methods doesn't show that they're right.", "quantities": [{"quantity": "the lattice's mean linear strain over the dopants' density, in Å³", "methods_and_checks": ["r²SCAN in VASP 6.6.1 (our patched build): the stress of an ordered supercell, relaxed at the undoped lattice, over the host's stiffness. Against measured lattices, for 17 dopants in Si, Ge, diamond, GaAs, GaSb and two oxides, the median error in the strain over the dopants' density was 0.25 Å³, or 9%, with every sign right, which passed our check. In those oxides, Nb's in SrTiO₃ was 1% too large, and Sn's in In₂O₃ 37% too small. It has no layered host."], "members": [{"member": "1.56% of the Si sites (7.6×10²⁰ cm⁻³)", "note": "It takes the site Si 2b, beside 4 C (hexagonal). Another site or form lies close, and the other methods might prefer it. In HSE06, r²SCAN, TASK and LAK it has a moment. In HSE06, r²SCAN, TASK and LAK its carriers are neither clearly free nor clearly bound. In HSE06, r²SCAN, TASK and LAK a band edge isn't well defined.", "r²SCAN": -0.29}, {"member": "2.78% of the Si sites (1.3×10²¹ cm⁻³)", "note": "It takes the site Si 2b, beside 4 C (hexagonal). Another site or form lies close, and the other methods might prefer it. In HSE06 its carriers are neither clearly free nor clearly bound. In HSE06 a band edge isn't well defined.", "r²SCAN": -0.3}, {"member": "6.25% of the Si sites (3.0×10²¹ cm⁻³)", "note": "It takes the site Si 2b, beside 4 C (hexagonal). Another site or form lies close, and the other methods might prefer it. In HSE06, r²SCAN, TASK and LAK its carriers are neither clearly free nor clearly bound. In HSE06, r²SCAN, TASK and LAK a band edge isn't well defined.", "r²SCAN": -0.28}]}]}